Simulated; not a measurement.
{"formula": "RbTl2RuF8", "space_group": "P2/m", "property": "magnetic ground state among collinear orders", "method": {"name": "r²SCAN", "program": "dft", "known_error": "On insulators without a U in our tests, it told rightly whether a magnet has a net moment or is an antiferromagnet in 124 of 135, missed measured ordered moments by 0.4 μB on average, and gave an order to 9 of 22 that really have none. Its competing phases and elements may have used any of our builds. Put on one zero, their energies agreed within 0.13 meV per atom in nine of ten, but about one magnetic run in fifty ended in another state."}, "notes": ["The moments are spins alone, and a site's is that within a sphere whose radius is about 0.4 of its atom's shortest bond. That holds only a third to three quarters of a 4d or 5d ion's spin.", "A label such as F2 counts that element's sites, in the structure's order.", "The values with spin–orbit coupling rest on a further run, with no atom moved and the spins started along c. All the others leave it out.", "The magnetic orders were compared without spin–orbit coupling, which is strong on Ru, and can change which is lowest."], "caution": "Some of these results are doubtful; see the notes after them.", "structure": {"cell": {"a": 4.713, "b": 8.047, "c": 6.44, "beta": 96.2}, "sites": [["Rb", "1a", 0, 0, 0], ["Tl", "2l", 0.5, 0.2401, 0.5], ["Ru", "1b", 0, 0.5, 0], ["F", "2m", 0.4836, 0, 0.7283], ["F", "2n", 0.352, 0.5, 0.1617], ["F", "4o", 0.1119, 0.3317, 0.8232]], "relaxed_in": "r²SCAN", "starting_structure": "a calculated one from the Alexandria database"}, "values": {"magnetic_order": "antiferromagnetic", "kind_of_order_is_decided_in_this_method": true, "net_moment_μB_per_formula_unit": 0.0, "site_moments_μB": {"Ru": [1.57, -1.57], "F2": [0.13, -0.13], "F3": [0.11, -0.11]}, "with_spin_orbit": {"sizes_of_spin_moments_μB": {"Ru": 1.56}}, "without_it_on_the_same_k_points": {"sizes_of_spin_moments_μB": {"Ru": 1.57}}, "list_of_orders": [{"order": "the ground state's order (spins opposed in none of the Ru–Ru pairs at 4.71 Å, all at 6.44 Å and all at 8.05 Å)", "energy_meV_per_magnetic_atom": -4.2}, {"order": "spins opposed in none of the Ru–Ru pairs at 4.71 Å, all at 6.44 Å and none at 8.05 Å", "energy_meV_per_magnetic_atom": -3.8}, {"order": "spins opposed in all of the Ru–Ru pairs at 4.71 Å, none at 6.44 Å and all at 8.05 Å", "energy_meV_per_magnetic_atom": -3.7}, {"order": "spins opposed in all of the Ru–Ru pairs at 4.71 Å, none at 6.44 Å and none at 8.05 Å", "energy_meV_per_magnetic_atom": -3.4}, {"order": "parallel spins", "energy_meV_per_magnetic_atom": 0}]}, "ground_state": {"method": "r²SCAN", "program": "dft", "energy_above_hull_meV_per_atom": 89}, "notes_on_the_results": {"notes": ["By their coarse meshes of k-points, the list's energies can be several meV off.", "Spins are parallel out to 4.71 Å, and opposed in all of the Ru–Ru pairs at 6.44 Å and in all at 7.56 Å. The spins form alternating (011) layers, 5.0 Å apart.", "This is the lowest state found from nine collinear starts. The list's distances and energies, per Ru, are from rougher runs with fewer k-points, on the structure relaxed from parallel spins. With the full k-points, and relaxed only where that promised a gain, this state lies 4.1 meV per Ru below parallel spins. Relaxing this order promised next to no gain, so its structure is the one to which the parallel start relaxed. The list leaves out further states, from −0.8 up.", "Without a U, the gap in r²SCAN of a compound with moments on an open d shell can be several times too narrow."]}}